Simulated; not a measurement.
{"formula": "Ti3SnH2", "space_group": "Ama2", "property": "electric field gradients and quadrupole couplings", "method": {"name": "r²SCAN", "program": "dft", "known_error": "In our tests on 74 crystals, none a known magnet or with a U, 83 quadrupole couplings lay typically 10% from the measured ones, but small ones can be far off, and in four salts with nearly degenerate d orbitals Fe's Mössbauer splittings were mostly 1.6 to 3 times too large."}, "notes": ["The gradients are for atoms at rest. Vzz is the tensor's principal value of largest size. A coupling is the size of eQVzz/h, for the isotope's tabulated quadrupole moment Q (Stone, IAEA, INDC(NDS)-0833, 2021). A site's number counts its element's sites in the structure's order.", "Spin–orbit coupling is left out, which can move the gradients at and beside Sn. In our tests it moved some heavy elements' by next to nothing, and Bi's in Bi₂Se₃ by over half.", "The gradients are those of the magnetic state, whose order, uneven filling of the orbitals or slight distortion can give a site a gradient or an asymmetry that the structure's symmetry forbids. Where it makes a site's atoms differ, the largest is given. An NQR line leaves out the hyperfine field of that order, which would split it.", "Our tests had no ²H."], "caution": "Some of these results are doubtful; see the notes after them.", "values": {"sites": {"Ti1": {"Vzz_1e21_V_per_m2": -3.74, "asymmetry": 0.25, "Vzz_axis": "at 49° to the line to its nearest atom, an H", "isotope": "49Ti", "quadrupole_coupling_size_MHz": 22.3, "highest_NQR_line_MHz": 4.75}, "Ti2": {"Vzz_1e21_V_per_m2": -3.82, "asymmetry": 0.01, "Vzz_axis": "at 45° to the line to its nearest atom, an H", "isotope": "49Ti", "quadrupole_coupling_size_MHz": 22.8, "highest_NQR_line_MHz": 4.88}, "Ti3": {"Vzz_1e21_V_per_m2": -4.37, "asymmetry": 0.02, "Vzz_axis": "at 45° to the line to its nearest atom, an H", "isotope": "49Ti", "quadrupole_coupling_size_MHz": 26.1, "highest_NQR_line_MHz": 5.59}, "Sn": {"Vzz_1e21_V_per_m2": 1.58, "asymmetry": 0.43}, "H1": {"Vzz_1e21_V_per_m2": 0.29, "asymmetry": 0.08, "isotope": "2H", "quadrupole_coupling_size_MHz": 0.02, "highest_NQR_line_MHz": 0.015}, "H2": {"Vzz_1e21_V_per_m2": 0.32, "asymmetry": 0.03, "isotope": "2H", "quadrupole_coupling_size_MHz": 0.022, "highest_NQR_line_MHz": 0.017}}}, "structure": {"cell": {"a": 5.345, "b": 7.586, "c": 7.503}, "sites": [["Ti", "4a", 0, 0, 0], ["Ti", "4b", 0.25, 0.1219, 0.3619], ["Ti", "4b", 0.25, 0.3739, 0.1192], ["Sn", "4b", 0.25, 0.2509, 0.7443], ["H", "4a", 0, 0, 0.4917], ["H", "4b", 0.25, 0.3728, 0.3728]], "relaxed_in": "r²SCAN", "starting_structure": "a calculated one, made by putting other elements into a structure from the Materials Project or the Crystallography Open Database and relaxing it with the learned potential PET-OMat"}, "ground_state": {"method": "r²SCAN", "program": "dft", "energy_above_hull_meV_per_atom": 12, "magnetic_order": "ferromagnetic"}, "notes_on_the_results": {"notes": ["At Sn, H1 and H2, a coarser mesh of k-points may change the gradient by up to a quarter, or by 0.04 × 10²¹ V/m² where it is small.", "The remaining notes are on the crystal's structure and ground state.", "DFT often gives a metal weak moments that the real one lacks, so this one's may not be real."]}, "run_times": {"this_property": ["r²SCAN single point with electric field gradients, 2 runs (12 atoms, spin-polarised): 25 s (600 k-points) and 72 s (1,152 k-points) on 16 vCPUs."]}}